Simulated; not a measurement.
{"series": "Responses to fields and strains: Hf0.75Zr0.25O2 with 2n Al on cation sites and n anion vacancies, in a cell of 32 formula units, stress-free", "what_changes": "the number n", "about": "These values are gathered from the members' own records, and the series may have further members that aren't given here. A pair of members is compared in the methods that have both. The methods disagree on it if two put it in opposite orders, each by more than any stated margin, and it's otherwise too close to tell if one is within that margin. Signs are counted likewise. A percentage is null where the mean size is within the margin. Agreement between methods doesn't show that they're right.", "quantities": [{"quantity": "the polar phase's mean static permittivity", "methods_and_checks": ["DFT, for one domain at 0 K, from structures that the learned potential PET-MAD proposed. Each functional has its own relaxations. Against measurements, the static permittivity of stress-free cells in r²SCAN+rVV10 had errors of −31 to +145% (8 values) in HfO2 and its alloys and −11 to +27% (6 values) in ZrO2 and its alloys."], "members": [{"member": "n = 0 (Hf24Zr8O64)", "r²SCAN+rVV10": 21.9, "r²SCAN": 22.6, "PBEsol": 23.2, "LDA": 21.9, "HSE06": 21.7}, {"member": "n = 1 (Hf23Zr7Al2O63)", "r²SCAN+rVV10": 23.8, "r²SCAN": 24.1, "PBEsol": 25.2, "LDA": 24.1, "HSE06": 23.2}, {"member": "n = 2 (Hf21Zr7Al4O62)", "r²SCAN+rVV10": 24.4, "r²SCAN": 25.7, "PBEsol": 25.6, "LDA": 24.1, "HSE06": 25.2}], "agreement": {"margin": 0.2, "all methods": {"on_each_member's_sign": {"agree": 3, "disagree": 0}, "on_each_pair's_order": {"agree": 2, "disagree": 0, "too_close_to_tell": 1}}, "r²SCAN against r²SCAN+rVV10": {"on_each_member's_sign": {"agree": 3, "disagree": 0}, "on_each_pair's_order": {"agree": 3, "disagree": 0}, "mean_difference": 0.767, "mean_absolute_difference_as_percent_of_the_mean_size": 3.3, "mean_absolute_difference_in_changes_between_members_as_percent_of_their_mean_size": 40.0}, "PBEsol against r²SCAN+rVV10": {"on_each_member's_sign": {"agree": 3, "disagree": 0}, "on_each_pair's_order": {"agree": 3, "disagree": 0}, "mean_difference": 1.3, "mean_absolute_difference_as_percent_of_the_mean_size": 5.6, "mean_absolute_difference_in_changes_between_members_as_percent_of_their_mean_size": 8.0}, "LDA against r²SCAN+rVV10": {"on_each_member's_sign": {"agree": 3, "disagree": 0}, "on_each_pair's_order": {"agree": 2, "disagree": 0, "too_close_to_tell": 1}, "mean_difference": 0.0, "mean_absolute_difference_as_percent_of_the_mean_size": 0.9, "mean_absolute_difference_in_changes_between_members_as_percent_of_their_mean_size": 24.0}, "HSE06 against r²SCAN+rVV10": {"on_each_member's_sign": {"agree": 3, "disagree": 0}, "on_each_pair's_order": {"agree": 3, "disagree": 0}, "mean_difference": 0.0, "mean_absolute_difference_as_percent_of_the_mean_size": 2.3, "mean_absolute_difference_in_changes_between_members_as_percent_of_their_mean_size": 56.0}}}, {"quantity": "the polar phase's e33, in C/m²", "methods_and_checks": ["DFT, for one domain at 0 K, from structures that the learned potential PET-MAD proposed. Each functional has its own relaxations. Signs are for an axis along the polarisation, as counted from the fluorite structure. This quantity wasn't checked against measurements in HfO2 or ZrO2."], "members": [{"member": "n = 0 (Hf24Zr8O64)", "r²SCAN+rVV10": -1.46, "r²SCAN": -1.32, "PBEsol": -1.39, "LDA": -1.54, "HSE06": -1.32}, {"member": "n = 1 (Hf23Zr7Al2O63)", "r²SCAN+rVV10": -1.43, "r²SCAN": -1.2, "PBEsol": -1.45, "LDA": -1.44, "HSE06": -1.18}, {"member": "n = 2 (Hf21Zr7Al4O62)", "r²SCAN": -2.58, "PBEsol": -2.28, "LDA": -2.34, "HSE06": -2.64}]}, {"quantity": "the polar phase's d33 with its plane clamped, in pm/V", "methods_and_checks": ["DFT, for one domain at 0 K, from structures that the learned potential PET-MAD proposed. Each functional has its own relaxations. Signs are for an axis along the polarisation, as counted from the fluorite structure. This quantity wasn't checked against measurements in HfO2 or ZrO2."], "members": [{"member": "n = 0 (Hf24Zr8O64)", "r²SCAN+rVV10": -3.64, "r²SCAN": -3.28, "PBEsol": -3.61, "LDA": -3.89, "HSE06": -3.21}, {"member": "n = 1 (Hf23Zr7Al2O63)", "r²SCAN+rVV10": -3.88, "r²SCAN": -3.09, "PBEsol": -4.31, "LDA": -3.79, "HSE06": -2.99}, {"member": "n = 2 (Hf21Zr7Al4O62)", "note": "Its own record lists a doubt. The polar phase's softest strain has a modulus of 46 GPa in r²SCAN+rVV10, 28 GPa in r²SCAN, 42 GPa in PBEsol, 53 GPa in LDA and 22 GPa in HSE06, so the constants d that involve it are uncertain.", "r²SCAN": -8.01, "PBEsol": -6.93, "LDA": -6.8, "HSE06": -8.07}]}, {"quantity": "the tetragonal phase's mean static permittivity", "methods_and_checks": ["DFT, for one domain at 0 K, from structures that the learned potential PET-MAD proposed. Each functional has its own relaxations. Against measurements, the static permittivity of stress-free cells in r²SCAN+rVV10 had errors of −31 to +145% (8 values) in HfO2 and its alloys and −11 to +27% (6 values) in ZrO2 and its alloys."], "members": [{"member": "n = 0 (Hf24Zr8O64)", "r²SCAN+rVV10": 68.9, "r²SCAN": 96.3, "PBEsol": 72.9, "LDA": 50.6, "HSE06": 71.1}, {"member": "n = 1 (Hf23Zr7Al2O63)", "note": "In every method the tetragonal cell has distorted with the cell's own period, and only 61 to 69% of the Hf and Zr that could have eight bonds keep them. That can halve its permittivity. In r²SCAN+rVV10 the tetragonal cell would deform if it were wholly free, so its permittivity is only that of a held cell. The other methods weren't tested for that.", "PBEsol": 52.5, "LDA": 38.8, "HSE06": 44.8}, {"member": "n = 2 (Hf21Zr7Al4O62)", "note": "In every method the tetragonal cell has distorted with the cell's own period, and only 48 to 62% of the Hf and Zr that could have eight bonds keep them. That can halve its permittivity.", "r²SCAN+rVV10": 39.9, "r²SCAN": 33.6, "PBEsol": 30.8, "LDA": 29.4, "HSE06": 32.5}]}, {"quantity": "the monoclinic phase's mean static permittivity", "methods_and_checks": ["DFT, for one domain at 0 K, from structures that the learned potential PET-MAD proposed. Each functional has its own relaxations. Against measurements, the static permittivity of stress-free cells in r²SCAN+rVV10 had errors of −31 to +145% (8 values) in HfO2 and its alloys and −11 to +27% (6 values) in ZrO2 and its alloys."], "members": [{"member": "n = 0 (Hf24Zr8O64)", "r²SCAN+rVV10": 17.9, "r²SCAN": 18.2, "PBEsol": 18.8, "LDA": 18.0, "HSE06": 17.5}, {"member": "n = 1 (Hf23Zr7Al2O63)", "r²SCAN+rVV10": 17.4, "r²SCAN": 17.8, "PBEsol": 18.3, "LDA": 17.6, "HSE06": 17.2}, {"member": "n = 2 (Hf21Zr7Al4O62)", "r²SCAN+rVV10": 17.7, "r²SCAN": 18.0, "PBEsol": 18.3, "LDA": 17.3, "HSE06": 17.4}], "agreement": {"margin": 0.2, "all methods": {"on_each_member's_sign": {"agree": 3, "disagree": 0}, "on_each_pair's_order": {"agree": 1, "disagree": 1, "too_close_to_tell": 1}}, "r²SCAN against r²SCAN+rVV10": {"on_each_member's_sign": {"agree": 3, "disagree": 0}, "on_each_pair's_order": {"agree": 1, "disagree": 0, "too_close_to_tell": 2}, "mean_difference": 0.333, "mean_absolute_difference_as_percent_of_the_mean_size": 1.9, "mean_absolute_difference_in_changes_between_members_as_percent_of_their_mean_size": 20.0}, "PBEsol against r²SCAN+rVV10": {"on_each_member's_sign": {"agree": 3, "disagree": 0}, "on_each_pair's_order": {"agree": 1, "disagree": 0, "too_close_to_tell": 2}, "mean_difference": 0.8, "mean_absolute_difference_as_percent_of_the_mean_size": 4.5, "mean_absolute_difference_in_changes_between_members_as_percent_of_their_mean_size": 60.0}, "LDA against r²SCAN+rVV10": {"on_each_member's_sign": {"agree": 3, "disagree": 0}, "on_each_pair's_order": {"agree": 1, "disagree": 1, "too_close_to_tell": 1}, "mean_difference": -0.0333, "mean_absolute_difference_as_percent_of_the_mean_size": 1.3, "mean_absolute_difference_in_changes_between_members_as_percent_of_their_mean_size": 120.0}, "HSE06 against r²SCAN+rVV10": {"on_each_member's_sign": {"agree": 3, "disagree": 0}, "on_each_pair's_order": {"agree": 1, "disagree": 0, "too_close_to_tell": 2}, "mean_difference": -0.3, "mean_absolute_difference_as_percent_of_the_mean_size": 1.7, "mean_absolute_difference_in_changes_between_members_as_percent_of_their_mean_size": 40.0}}}]}